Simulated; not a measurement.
{"formula": "CoGa3", "space_group": "P4_2/mnm", "property": "vacancy", "of": {"defect": "Co vacancy", "charge": 0}, "method": {"name": "r²SCAN supercell, relaxed in a fixed cell", "program": "dft", "known_error": "In 25 pure metals the vacancy's energy was 0.3 eV from the measured one on average and up to 1.1 eV off; no alloy or metallic compound was checked, and of magnetic compounds only two oxides, whose O vacancies were 0.3 and 0.9 eV too high."}, "notes": ["It is in a supercell of 64 atoms that repeats every 10.8 Å.", "In the compound the chemical potential of Co is at most its element's, and wherever it is lower, the vacancy costs less by as much."], "structure": {"cell": {"a": 6.179, "c": 6.404}, "sites": [["Co", "4f", 0.156, 0.156, 0], ["Ga", "4c", 0, 0.5, 0], ["Ga", "8j", 0.348, 0.348, 0.2577]], "relaxed_in": "r²SCAN", "starting_structure": "a measured one from the Crystallography Open Database"}, "values": {"formation_energy_with_its_atom_put_in_its_element_eV": 1.16, "the_same_with_no_atom_moved_eV": 1.7, "element_as": "ferromagnetic fcc Co (space group Fm-3m, lower in r²SCAN than its usual form)", "change_of_net_moment_muB": 0.0}, "ground_state": {"method": "r²SCAN", "program": "dft", "energy_above_hull_meV_per_atom": 0, "magnetic_order": "none"}, "notes_on_the_results": {"notes": ["Relaxing moves the nearest atoms: 8 Ga by 0.02 to 0.15 Å inwards; 1 Co by 0.01 Å inwards. The only distance that shortens by 0.4 Å or more, to under 3.6 Å, is Ga–Ga, from 3.30 to 2.82 Å.", "A learned potential (PET-OMat) gave DFT its first guess, and found no other low minimum by pushing the atoms around this vacancy."]}, "run_times": {"this_property": ["The learned potential PET-OMat, relaxations of a supercell with a vacancy (63 atoms, 1 defect position): 28 s on 16 vCPUs (AMD EPYC).", "r²SCAN relaxation in a fixed cell, 2 runs (3×3×3 k-mesh): 5.6 min (64 atoms, 4 steps) and 8.0 min (63 atoms, 6 steps) on 16 vCPUs (AMD EPYC).", "r²SCAN single point, 5 runs: from 15 s (16 atoms, 768 k-points) to 15 min (63 atoms, 192 k-points) on 16 vCPUs (AMD EPYC), summing to 33 min.", "r²SCAN single point (16 atoms, 108 k-points): 9 s on 4 vCPUs (AMD EPYC).", "Together these used 13 vCPU-hours.", "Its runs, timed or not, include those on the perfect crystal, but not any shared ones behind its element's energy."]}}